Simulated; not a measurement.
{"formula": "BaNiAuGa2", "space_group": "P4/nmm", "property": "Mössbauer parameters", "of": {"nucleus": "197Au"}, "method": {"name": "r²SCAN", "program": "dft", "known_error": "Those of linear gold(I) were 11 to 38% too small, and those of square-planar gold(III) up to 1.9 mm/s off, most of all where the measured one is near zero."}, "notes": ["Spin–orbit coupling is left out, which can move the gradients at and beside Au. In our tests it moved some heavy elements' by next to nothing, and Bi's in Bi₂Se₃ by over half.", "The line was fitted to shifts from −1.47 to +2.45 mm/s, so one outside that range may be further off."], "values": {"sites": {"Au": {"isomer_shift_mm_per_s": null, "quadrupole_splitting_mm_per_s": -0.21, "Vzz_1e21_V_per_m2": -2.0, "asymmetry": 0, "Vzz_axis": "along c (towards a neighbouring Ga)"}}}, "structure": {"origin_choice": 2, "cell": {"a": 4.442, "c": 10.715}, "sites": [["Ba", "2c", 0.25, 0.25, 0.2359], ["Ni", "2a", 0.75, 0.25, 0], ["Au", "2c", 0.25, 0.25, 0.6346], ["Ga", "2b", 0.75, 0.25, 0.5], ["Ga", "2c", 0.25, 0.25, 0.9089]], "relaxed_in": "r²SCAN", "starting_structure": "a calculated one from the Open Quantum Materials Database"}, "ground_state": {"method": "r²SCAN", "program": "dft", "energy_above_hull_meV_per_atom": 124, "magnetic_order": "none"}, "notes_on_the_results": {"notes": ["The parameters are for atoms at rest. Velocities are for the γ ray of 77.3 keV. The splitting has the sign of eQVzz, for the ground level's tabulated quadrupole moment Q of +547 mb (Stone, IAEA, INDC(NDS)-0833, 2021).", "At Au the isomer shift comes out as +5.04 mm/s.", "At Au, a coarser mesh of k-points changes the quadrupole splitting by 0.02 mm/s.", "By Löwdin's projections in the DFT code, Au's d orbitals hold 9.58 electrons, and dxy + dx²−y² − (dxz + dyz)/2 − dz² is −0.03, with z along the axis of Vzz. These counts move charge from anions to cations, so they compare only between sites with like neighbours, and to about 0.03 electron. A positive imbalance makes Vzz more positive, but uneven p orbitals, which aren't counted, often outweigh it.", "The isomer shift is against a source in Pt, from the density at the nucleus by a straight line that is fitted to the measured shifts of 12 sites. It misses those by nearly a fifth of their range, so the shift isn't given as a value."]}, "run_times": {"this_property": ["r²SCAN single point with electric field gradients (10 atoms, 1,960 k-points): 2.7 min on 4 vCPUs (Intel Xeon).", "r²SCAN single point with electric field gradients on a coarser k-mesh as a check (10 atoms, 864 k-points): 25 s on 4 vCPUs (Intel Xeon).", "r²SCAN single point (10 atoms, 432 k-points): 83 s on 4 vCPUs (Intel Xeon).", "Together these used 18 vCPU-minutes."]}}